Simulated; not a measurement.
{"formula": "C6H3CsN2O6", "space_group": "P-1", "property": "orbital make-up of the electronic states", "method": {"name": "r²SCAN+rVV10, with Löwdin's projections of the states", "program": "our DFT code", "known_error": "In our tests on 61 crystals, our DFT code and VASP agreed within 0.05 eV on a centre and 1 point on a share nine times in ten, but another choice of orbitals often changes a share by 10 to 60% of itself, and typically moves a centre by 0.1 eV, or by 0.3 for an early metal's d and 0.7 for a metal's p."}, "notes": ["Our DFT code projects the states on free atoms' orbitals, made orthogonal by Löwdin's method, and our own script averages over energy, so counts and shares are approximate.", "A shell's centre is the mean energy of the middle 80% of its filled states, over all its element's atoms, and its marks are the means around their 10% and 90% points. Its count includes its share of the bonds, so a formally empty shell has one too.", "Energies are from the valence-band top, and states are counted down to −12 eV, or −17 for Cs 5p. A shell may have gaps between its marks, so its centre is a mean and needn't be a level. Weight in a distant band can pull a mark far out, and the centre too.", "The shares of the highest filled and the lowest empty state are means over any states that are degenerate with them. Those within 0.3 eV can differ, since a flatter band nearby can outweigh that state.", "The rest of the states lies in shells that aren't named, such as most elements' outer s, or in no orbital, as between the atoms. Most metals' empty p shells aren't projected on, so their neighbours' counts and shares take in part of that weight.", "The empty d shell of Cs isn't projected on, so the other atoms' shares take in part of that weight.", "These states are calculated without spin–orbit coupling, which would split Cs 5p.", "The remaining notes are on the crystal's structure and ground state.", "The gap in r²SCAN+rVV10 is typically 20 to 30% too narrow, by our tests."], "caution": "Some of these results are doubtful; see the notes after them.", "values": {"filled_shells": {"Cs 5p": {"electrons_per_atom": 6.0, "centre_eV": -6.5, "lower_mark_eV": -7.4, "upper_mark_eV": -5.5}, "C 2p": {"electrons_per_atom": 2.6, "centre_eV": -5.47, "lower_mark_eV": -10.3, "upper_mark_eV": -0.7}, "O 2p": {"electrons_per_atom": 4.5, "centre_eV": -3.99, "lower_mark_eV": -8.8, "upper_mark_eV": -0.9}, "N 2p": {"electrons_per_atom": 1.9, "centre_eV": -8.17, "lower_mark_eV": -9.1, "upper_mark_eV": -6.4}, "H 1s": {"electrons_per_atom": 0.6, "centre_eV": -6.7, "lower_mark_eV": -10.5, "upper_mark_eV": -3.9}}, "shares_within_0.3_eV_of_the_valence_band_top_percent": {"C 2p": 53, "O 2p": 43, "N 2p": 2, "the rest": 1}, "shares_within_0.3_eV_of_the_conduction_band_bottom_percent": {"O 2p": 45, "N 2p": 29, "C 2p": 22, "the rest": 3}, "shares_of_the_highest_filled_state_percent": {"C 2p": 53, "O 2p": 44, "N 2p": 2, "the rest": 1}, "shares_of_the_lowest_empty_state_percent": {"O 2p": 43, "N 2p": 29, "C 2p": 24, "the rest": 4}}, "structure": {"cell": {"a": 6.763, "b": 7.523, "c": 9.287, "alpha": 92, "beta": 112.87, "gamma": 106.3}, "sites": [["Cs", "2i", 0.2164, 0.1225, 0.4013], ["C", "2i", 0.2116, 0.3797, 0.7914], ["C", "2i", 0.2149, 0.3481, 0.9434], ["C", "2i", 0.2427, 0.5756, 0.7654], ["C", "2i", 0.2527, 0.4861, 0.0599], ["C", "2i", 0.2708, 0.7133, 0.88], ["C", "2i", 0.2783, 0.6741, 0.0265], ["O", "2i", 0.1864, 0.2478, 0.6937], ["O", "2i", 0.2623, 0.4429, 0.2003], ["O", "2i", 0.2646, 0.8011, 0.6063], ["O", "2i", 0.2621, 0.5274, 0.525], ["O", "2i", 0.3039, 0.9762, 0.1009], ["O", "2i", 0.3341, 0.7899, 0.2756], ["N", "2i", 0.2554, 0.6367, 0.6243], ["N", "2i", 0.308, 0.8206, 0.1378], ["H", "2i", 0.1955, 0.2062, 0.9685], ["H", "2i", 0.2925, 0.5614, 0.2674], ["H", "2i", 0.2961, 0.8563, 0.8583]], "relaxed_in": "r²SCAN+rVV10", "starting_structure": "a measured one from the Crystallography Open Database"}, "ground_state": {"method": "r²SCAN+rVV10", "program": "our DFT code", "energy_above_hull_meV_per_atom": 514, "magnetic_order": "none"}, "notes_on_the_results": {"notes": ["What a shell has below the lowest energy that is counted, as in the 2s bands of N, O and F, is left out, so its count can be short. That limit may run through a band here, so the marks and centres of C 2p and H 1s may depend on it.", "The highest energy at which Cs 5p holds most of the states is −6.11 eV, with no empty range between that and the next filled states.", "The remaining notes are on the crystal's structure and ground state.", "Its volume ends 6% smaller than in the measured structure from which it began."]}, "run_times": {"this_property": ["Our DFT code, r²SCAN+rVV10 single point with density of states (36 atoms, 48 k-points, 504-point k-mesh for the density of states): 77 s on 16 vCPUs (AMD EPYC)."]}}